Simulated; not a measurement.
{"formula": "MnIrSn", "space_group": "F-43m", "property": "relaxed structure and ground state", "method": {"name": "PBE+D3", "program": "dft", "in_general": "The crystal is relaxed with density functional theory in a plane-wave PAW code, using PBE+D3, with spin. That is PBE, a GGA functional, with the D3(BJ) correction for dispersion forces. DFT starts from a learned potential's guess (PET-MAD or PET-OMat) where that lies near the starting structure, and from the starting structure too where the guess goes far. A few collinear magnetic orders are tried wherever a moment survives, and the relaxation keeps the starting symmetry unless such an order lowers it. All this is at 0 K, for perfectly ordered crystals, without zero-point energy, spin–orbit coupling or a Hubbard U."}, "caution": "Some of these results are doubtful; see the notes after them.", "values": {"volume_Å3_per_atom": 18.79, "density_g_per_cm3": 10.78, "formation_energy_eV_per_atom": -0.062, "band_gap_eV": 0.0, "magnetic_order": "antiferromagnetic", "net_spin_moment_μB_per_formula_unit": 0.0, "largest_atomic_spin_moment_μB": 3.43}, "structure": {"cell": {"a": 6.086}, "sites": [["Mn", "4a", 0, 0, 0], ["Ir", "4c", 0.25, 0.25, 0.25], ["Sn", "4b", 0.5, 0.5, 0.5]], "relaxed_in": "PBE+D3", "starting_structure": "a calculated one from the Open Quantum Materials Database", "before_relaxation": {"space_group": "F-43m", "cell": {"a": 6.149}, "sites": [["Mn", "4a", 0, 0, 0], ["Ir", "4c", 0.25, 0.25, 0.25], ["Sn", "4b", 0.5, 0.5, 0.5]]}}, "notes_on_the_results": {"notes": ["Relaxed MnIrSn: space group F-43m, 3 atoms in the primitive cell, 18.79 Å³ per atom, 10.78 g/cm³", "Neighbours: Mn has 4 Ir at 2.64 Å and 6 Sn at 3.04 Å. Ir has 4 Mn at 2.64 Å and 4 Sn at 2.64 Å. Sn has 4 Ir at 2.64 Å and 6 Mn at 3.04 Å.", "Formation energy: −0.062 eV per atom, from antiferromagnetic γ-Mn (space group I4/mmm, not its usual form), fcc Ir (space group Fm-3m) and white Sn (space group I4_1/amd; PBE+D3 puts this form 49 meV per atom lower than grey Sn).", "Magnetism: antiferromagnetic, with no net moment. Spins are opposed in half of the Mn–Mn pairs at 4.30 Å and in all at 6.09 Å. The spins form alternating (111) layers, 3.5 Å apart. The moments within atomic spheres, whose radii are about 0.4 of each atom's shortest bond and so grow with it, are Mn ±3.43, Ir ±0.05 μB.", "This is the lowest state found from six collinear starts. On the structure relaxed from parallel spins, rougher runs with fewer k-points give the states these energies in meV per Mn, by the share of Mn–Mn pairs that are opposed: 2/3 at 4.31 Å and none at 6.10 Å, −159; 2/3 at 4.31 Å and 1/3 at 6.10 Å, −159; this order (half at 4.31 Å and all at 6.10 Å), −158; 7/12 at 4.31 Å and half at 6.10 Å, −141; parallel, 0. With each relaxed and with the full k-points, this state lies 170 meV per Mn below parallel spins. The order that is lowest in the list has no final run to set against this one, so the pattern of the opposed spins is in doubt. The list leaves out further states, from −102 up.", "This order shifts atoms by up to 0.04 Å, which is averaged out in the structure above.", "Band gap (PBE+D3): none, so it is a metal. The density of states at the Fermi level, averaged over about 0.1 eV, is 0.56 per eV per atom."], "on_the_method": {"caveats": ["The order that is lowest in the list has no final run to set against this one, so the pattern of the opposed spins is in doubt."]}}, "run_times": {"this_calculation": ["The learned potential PET-OMat, first guess at the structure, which DFT may not use (3 atoms): 10 s on 4 vCPUs (AMD EPYC).", "PBE+D3 single point, 10 runs (spin-polarised): from 3 s (3 atoms, 6×6×6 k-mesh) to 47 s (12 atoms, 128 k-points, light settings) on 4 vCPUs (AMD EPYC), summing to 2.8 min.", "PBE+D3 relaxation, 3 runs (spin-polarised): from 5 s (3 atoms, 9×9×9 k-mesh, 5 steps) to 23 s (6 atoms, 392 k-points, 5 steps) on 4 vCPUs (AMD EPYC), summing to 40 s.", "PBE+D3 relaxation (6 atoms, 864 k-points, spin-polarised, 3 steps): 11 s on 16 vCPUs (Intel Xeon).", "PBE+D3 single point with band energies (6 atoms, 864 k-points, bands at 213 k-points, spin-polarised): 13 s on 16 vCPUs (Intel Xeon).", "s-dftd3, D3 dispersion energies at several volumes (3 atoms): 1 s on 4 vCPUs (AMD EPYC).", "Together these used 21 vCPU-minutes."]}}